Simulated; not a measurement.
{"formula": "La3FeIn3Ge2", "space_group": "P-62m", "property": "magnetocrystalline anisotropy and orbital moments", "method": {"name": "r²SCAN with spin–orbit coupling, in the projected form, by second variation, summed by tetrahedra", "program": "dft", "known_error": "On 20 ferromagnetic metals in our tests, given their measured structures and orders, it had the measured easy direction for 16 and the anisotropy constant within a factor of two for 10, but another order can reverse its sign. r²SCAN has no unique form for spins that can tilt. On 60 random magnets with small cells, in the DFT code but with smearing, older PAW data and coarser k-meshes, the spin–orbit part in its multicollinear form, which we trust less, differed from the projected form's by a median of 21%, and had the other sign for 6. In the projected form, second variation came within 10% of self-consistent runs for 56 of the 58 of those that had both."}, "notes": ["The anisotropy is for 0 K, and includes the dipolar energy. We haven't tested the orbital moments against measurements.", "The remaining notes are on the crystal's structure and ground state.", "r²SCAN puts the magnetic metals Cr, Fe and Co too low in energy beside many of their compounds, so one that has been made can seem unstable, most of all where that element is among its competing phases.", "r²SCAN can give a metal moments that are too large, or that the real one lacks, and can choose the wrong order."], "caution": "The crystal's structure or ground state is in some doubt; see the notes after the results.", "structure": {"cell": {"a": 7.591, "c": 4.469}, "sites": [["La", "3f", 0.4045, 0, 0], ["Fe", "1a", 0, 0, 0], ["In", "3g", 0.765, 0, 0.5], ["Ge", "2d", "1/3", "2/3", 0.5]], "relaxed_in": "r²SCAN", "starting_structure": "a calculated one from the Alexandria database"}, "values": {"anisotropy_constant_MJ_per_m3": 0.1, "anisotropy_energy_meV_per_magnetic_atom": 0.14, "easy_axis": "b", "hard_axis": "c", "direction_is_clear_of_the_k_point_error": true, "orbital_moments_μB": {"spins along b": {"La": -0.004, "Fe": 0.069}, "spins along [210]": {"La": -0.004, "Fe": 0.068}}}, "ground_state": {"method": "r²SCAN", "program": "dft", "energy_above_hull_meV_per_atom": 66, "magnetic_order": "antiferromagnetic"}, "notes_on_the_results": {"notes": ["In the calculated order, spins are opposed in all of the Fe–Fe pairs at 4.47 Å. The real crystal's pattern can be another.", "Spin–orbit coupling is added to the collinear state by second variation. In r²SCAN the spin moments within atomic spheres are La ±0.06 and ±0.04; Fe ±2.67 μB.", "The easiest direction is b. Spins along [210] cost 0.141 meV per magnetic atom more, and along c, the hardest, 0.222. The barrier between the first two is K = 0.101 MJ/m³, to within about 0.014 from the k-points and how they are summed. The order has less symmetry than the crystal, and this is for the domain whose spins are reversed by the shortest step along [110] and kept by that along b.", "In meV per magnetic atom, the energy along [210] less that along b is made of +0.118 from spin–orbit coupling in second variation with smearing, +0.024 from removing the smearing and −0.001 from the dipolar fields between the atoms (without a sample's shape). Half the change in each element's spin–orbit energy is La −0.005, Fe +0.050, In +0.081, Ge −0.006. That splits what two elements cause together equally between them, and would add up to the first part if second order were exact.", "Orbital moments are means over a site's atoms, projected on orthogonalised (Löwdin) atomic orbitals, in second variation, and positive where parallel to the atom's spin.", "The dipolar part is summed over the spin density of the run without spin–orbit coupling. It leaves out each atom's field on itself, taking an atom to be all the points that lie nearest to it.", "In its projected form, r²SCAN sees the spin density only along the direction that is being tested, so a tilt of the spins away from that direction has no exchange field.", "The finest k-mesh has 1,000 points. The directions' energies are summed on it by tetrahedra, which have no smearing but converge more slowly with the k-mesh. The density, the spin and orbital moments and the elements' shares have a Gaussian smearing of 0.1 eV. The PAW data and the cutoff, of 561 eV, are the defaults of the DFT code.", "The remaining notes are on the crystal's structure and ground state.", "In its magnetic order, a distortion shifts atoms by up to 0.02 Å, which is averaged out in the structure that is given."]}, "run_times": {"this_property": ["r²SCAN single point (18 atoms, 5×5×5 k-mesh, spin-polarised): 42 s on 8 vCPUs (Intel Xeon).", "NumPy and SciPy, dipolar sum over the spin density: 7 s on 8 vCPUs (Intel Xeon).", "r²SCAN single point with force-theorem magnetic anisotropy, continued from the converged state (18 atoms, 5×5×5 k-mesh, 10×10×10 k-mesh for the non-self-consistent bands, spin-polarised): 10 min on 8 vCPUs (Intel Xeon).", "Together these used 86 vCPU-minutes."]}}